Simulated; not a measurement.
{"formula": "Na4CaU3N8", "space_group": "R-3m", "property": "spin–orbit splittings at the band edges", "method": {"name": "r²SCAN with spin–orbit coupling", "program": "dft", "known_error": "In our tests on 11 semiconductors with no atom heavier than tellurium, r²SCAN's split-off energies were typically 5% under the measured ones (in Carrier and Wei, arXiv:cond-mat/0403409), while its gaps are usually too narrow, and its spin splittings have had only one test against measurement (Sakano et al., arXiv:1205.3005)."}, "notes": ["The bands, and so the gap, were made self-consistent with spin–orbit coupling, with no atom moved.", "The crystal has an inversion, which with time reversal keeps every level twofold, so no band's spins are split.", "Coordinates of k are in the reciprocal axes of the conventional cell.", "The remaining notes are on the crystal's structure and ground state.", "In our tests against measurement, r²SCAN bound U₂N₃ too strongly, by 0.12 to 0.15 eV per atom, though it had UN's formation energy right.", "The gap in r²SCAN is typically 20 to 30% too narrow, by our tests.", "With spin–orbit coupling a gap in r²SCAN is usually too narrow, so it needn't be nearer the real one than the gap without."], "values": {"r²SCAN_gap_without_the_coupling_eV": 1.33, "r²SCAN_gap_with_the_coupling_eV": 1.14, "valence_top_at": "near k = (0.33, 0.32, 0.05)", "conduction_bottom_at": "zone-boundary point k = (0, 0, 1.5)", "valence_spin_splitting_meV": 0, "valence_spin_splitting_coefficient_α_eV_Å": 0, "conduction_spin_splitting_meV": 0, "conduction_spin_splitting_coefficient_α_eV_Å": 0}, "structure": {"cell": {"a": 6.961, "c": 16.728}, "sites": [["Na", "3a", 0, 0, 0], ["Na", "9e", 0.5, 0, 0], ["Ca", "3b", 0, 0, 0.5], ["U", "9d", 0.5, 0, 0.5], ["N", "6c", 0, 0, 0.2312], ["N", "18h", 0.1491, 0.8509, 0.106]], "relaxed_in": "r²SCAN", "starting_structure": "a calculated one from the Alexandria database"}, "ground_state": {"method": "r²SCAN", "program": "dft", "energy_above_hull_meV_per_atom": 0, "magnetic_order": "none"}, "notes_on_the_results": {"notes": ["Without the coupling, neither edge is a threefold level that lies clear of the other bands, so no split-off energy is given."]}, "run_times": {"this_property": ["r²SCAN+SOC single point with band energies (16 atoms, 50 k-points, with a search for the band edges over many further k-points): 11 s on 16 vCPUs (AMD EPYC)."]}}